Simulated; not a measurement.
{"series": "ZrO2 with 1 X on cation sites and 1 anion vacancy, in a cell of 32 formula units, as a (001) film at +2% strain", "what_changes": "the element X", "about": "These values are gathered from the members' own records, and the series may have further members that aren't given here. A pair of members is compared in the methods that have both. The methods disagree on it if two put it in opposite orders, each by more than any stated margin, and it's otherwise too close to tell if one is within that margin. Signs are counted likewise. A percentage is null where the mean size is within the margin. Agreement between methods doesn't show that they're right.", "quantities": [{"quantity": "the monoclinic (P2₁/c) phase's energy over that of the polar phase in the film's named orientation, in meV per formula unit"}, {"quantity": "the best-oriented polar phase's energy over that of the polar phase in the film's named orientation, in meV per formula unit"}, {"quantity": "the polar phase's gap, in eV", "methods_and_checks": ["DFT, from structures that the learned potential PET-MAD proposed. Each semilocal functional has its own relaxations, and any other method is a single point on those of r²SCAN+rVV10. A film is a bulk cell, strained from its own composition's stress-free polar phase. The gap counts a defect's level. The nearest checks against measurements follow. The HSE06 gap, against a film of Hf0.5Zr0.5O2: 6% too high on 1 value (mark 10%). This met our marks."], "agreement": {"margin": 0.03, "all methods": {"on_each_pair's_order": {"agree": 10, "disagree": 1, "too_close_to_tell": 4}}, "r²SCAN against r²SCAN+rVV10": {"on_each_pair's_order": {"agree": 13, "disagree": 0, "too_close_to_tell": 2}, "mean_difference": 0.0833, "mean_absolute_difference_as_percent_of_the_mean_size": 2.1}, "PBEsol against r²SCAN+rVV10": {"on_each_pair's_order": {"agree": 10, "disagree": 1, "too_close_to_tell": 4}, "mean_difference": -0.403, "mean_absolute_difference_as_percent_of_the_mean_size": 10.3}, "LDA against r²SCAN+rVV10": {"on_each_pair's_order": {"agree": 10, "disagree": 1, "too_close_to_tell": 4}, "mean_difference": -0.458, "mean_absolute_difference_as_percent_of_the_mean_size": 11.7}, "HSE06 against r²SCAN+rVV10": {"on_each_pair's_order": {"agree": 10, "disagree": 0, "too_close_to_tell": 5}, "mean_difference": 1.14, "mean_absolute_difference_as_percent_of_the_mean_size": 28.9}}}, {"quantity": "the barrier to uniform reversal by the tetragonal structure, in meV per formula unit"}, {"quantity": "the barrier to uniform reversal across the cation planes, in meV per formula unit"}, {"quantity": "the barrier on the lowest free path found, in meV per formula unit"}, {"quantity": "the polarisation that reverses by the tetragonal structure, in μC/cm²", "methods_and_checks": ["DFT, from structures that the learned potential PET-MAD proposed. Each semilocal functional has its own relaxations, and any other method is a single point on those of r²SCAN+rVV10. A film is a bulk cell, strained from its own composition's stress-free polar phase. The nearest checks against measurements follow, for r²SCAN+rVV10. The polarisation by the tetragonal route, against spontaneous ones inferred from Y-doped HfO2 films: 12% off on 3 values (mark 20%). This met our marks. That polarisation, against √3 times the remanent one of (111) HfO2 films with Ce, Y or Zr: 2.1 times as large on 5 values (mark 20%); the changes are 46% off; 2 of 2 go the right way. This missed our marks. A remanent value counts only the part of a film that is polar and switches."], "agreement": {"margin": 0.3, "all methods": {"on_each_pair's_order": {"agree": 9, "disagree": 2, "too_close_to_tell": 4}}, "PBEsol against r²SCAN+rVV10": {"on_each_pair's_order": {"agree": 11, "disagree": 1}, "mean_difference": 0.967, "mean_absolute_difference_as_percent_of_the_mean_size": 2.7}, "LDA against r²SCAN+rVV10": {"on_each_pair's_order": {"agree": 11, "disagree": 0, "too_close_to_tell": 4}, "mean_difference": 4.8, "mean_absolute_difference_as_percent_of_the_mean_size": 11.8}, "r²SCAN against r²SCAN+rVV10": {"on_each_pair's_order": {"agree": 4, "disagree": 0, "too_close_to_tell": 2}, "mean_difference": -2.9, "mean_absolute_difference_as_percent_of_the_mean_size": 7.0}}}, {"quantity": "the polarisation that reverses across the cation planes, in μC/cm²", "methods_and_checks": ["DFT, from structures that the learned potential PET-MAD proposed. Each semilocal functional has its own relaxations, and any other method is a single point on those of r²SCAN+rVV10. A film is a bulk cell, strained from its own composition's stress-free polar phase. The nearest checks against measurements follow, for r²SCAN+rVV10. The polarisation by the tetragonal route, against spontaneous ones inferred from Y-doped HfO2 films: 12% off on 3 values (mark 20%). This met our marks. That polarisation, against √3 times the remanent one of (111) HfO2 films with Ce, Y or Zr: 2.1 times as large on 5 values (mark 20%); the changes are 46% off; 2 of 2 go the right way. This missed our marks. A remanent value counts only the part of a film that is polar and switches."], "agreement": {"margin": 0.3, "all methods": {"on_each_pair's_order": {"agree": 14, "disagree": 0, "too_close_to_tell": 1}}, "r²SCAN against r²SCAN+rVV10": {"on_each_pair's_order": {"agree": 14, "disagree": 0, "too_close_to_tell": 1}, "mean_difference": 2.47, "mean_absolute_difference_as_percent_of_the_mean_size": 3.6}, "PBEsol against r²SCAN+rVV10": {"on_each_pair's_order": {"agree": 14, "disagree": 0, "too_close_to_tell": 1}, "mean_difference": -0.283, "mean_absolute_difference_as_percent_of_the_mean_size": 0.4}, "LDA against r²SCAN+rVV10": {"on_each_pair's_order": {"agree": 14, "disagree": 0, "too_close_to_tell": 1}, "mean_difference": -2.1}}}]}